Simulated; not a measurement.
{"formula": "CuVO(SeO3)2", "space_group": "P2_1/c", "property": "electronic permittivity and Born charges", "method": {"name": "HSE06 perturbation theory, with the ions held, on the structure from r²SCAN+rVV10, in its magnetic order", "program": "dft", "known_error": "In our tests of HSE06 on 15 magnetic insulators, beside four in which it gave no value or didn't finish, the electronic permittivity was typically 6% from the measured one, and no crystal's mean error was much over 10%, except in two compounds of Eu, whose values were 20 and 51% too high, but no tested crystal was made of layers or chains."}, "notes": ["The indices and the reflectance, at normal incidence, hold well below the gap and above the vibrations, and the polarisability is by Clausius and Mossotti's relation. A single permittivity is a mean over directions, and the single index and the reflectance follow from the mean electronic permittivity. The principal indices are listed lowest first, and the birefringence is their spread.", "Tensors have x along a and y in the plane of a and b, and a Born tensor is that of the atom at its site's listed position, with a row for each direction of the field. An element's sites are numbered in the structure's order.", "The structure's stability wasn't tested in HSE06.", "The remaining notes are on the crystal's structure and ground state.", "r²SCAN binds monovalent Cu in oxides too weakly against divalent Cu and the metal, by about 0.1 eV for each Cu atom in our test against measurement. So it makes Cu₂O unstable against CuO and Cu, though the real one is stable.", "Without a U, the gap in r²SCAN+rVV10 of a compound with moments on an open d shell can be several times too narrow.", "r²SCAN+rVV10 can choose the wrong magnetic order, or give one to a crystal that really has none."], "caution": "Some of these results are doubtful; see the notes after them.", "values": {"electronic_permittivity": 3.72, "refractive_index": 1.93, "principal_refractive_indices": [1.804, 1.966, 2.009], "birefringence": 0.205, "reflectance_below_the_gap": 0.101, "electronic_polarisability_Å3_per_formula_unit": 16.3, "electronic_permittivity_tensor": [[3.27, 0, -0.1], [0, 4.04, 0], [-0.1, 0, 3.85]], "born_charges_e": [{"site": "Cu", "mean": 2.15, "tensor": [[2.08, 0.27, -0.12], [0.52, 2.14, 0.04], [-0.41, 0.51, 2.22]]}, {"site": "V", "mean": 4.04, "tensor": [[3.41, 0.13, -0.06], [-0.1, 4.71, 0.17], [0.05, 0.03, 4.01]]}, {"site": "Se1", "mean": 3.05, "tensor": [[1.64, 0.25, -0.36], [0.02, 3.91, 0.12], [-0.38, 0.58, 3.6]]}, {"site": "Se2", "mean": 3.02, "tensor": [[2.32, 0.31, 0.13], [0.13, 3.16, 0.18], [0.44, 0.34, 3.59]]}, {"site": "O1", "mean": -2.0, "tensor": [[-1.69, -0.05, 0.15], [-0.39, -1.6, -0.96], [-0.57, -0.98, -2.7]]}, {"site": "O2", "mean": -1.73, "tensor": [[-1.56, -0.14, 0.61], [-0.33, -1.79, 0.57], [1.19, 0.58, -1.84]]}, {"site": "O3", "mean": -1.74, "tensor": [[-0.79, 0.24, -0.26], [-0.43, -2.93, 0.59], [-0.24, 0.73, -1.5]]}, {"site": "O4", "mean": -1.86, "tensor": [[-0.97, 0.02, -0.29], [-0.18, -1.99, -0.92], [-1.02, -0.81, -2.62]]}, {"site": "O5", "mean": -1.8, "tensor": [[-1.23, -0.41, 0.32], [-1.27, -2.4, 0.96], [0.61, 0.87, -1.76]]}, {"site": "O6", "mean": -1.55, "tensor": [[-1.39, -0.32, 0.39], [-0.74, -1.58, 0.58], [0.78, 0.48, -1.67]]}, {"site": "O7", "mean": -1.6, "tensor": [[-1.81, -0.74, -0.51], [-0.85, -1.64, -0.48], [-0.47, -0.39, -1.34]]}]}, "structure": {"cell": {"a": 7.865, "b": 8.826, "c": 8.415, "beta": 101.04}, "sites": [["Cu", "4e", 0.1323, 0.1231, 0.4836], ["V", "4e", 0.2005, 0.5068, 0.4454], ["Se", "4e", 0.1771, 0.673, 0.785], ["Se", "4e", 0.383, 0.2305, 0.2506], ["O", "4e", 0.0587, 0.595, 0.6103], ["O", "4e", 0.0822, 0.5923, 0.9325], ["O", "4e", 0.0839, 0.6534, 0.2748], ["O", "4e", 0.2286, 0.181, 0.0787], ["O", "4e", 0.2772, 0.1028, 0.7702], ["O", "4e", 0.3349, 0.1074, 0.3873], ["O", "4e", 0.365, 0.6109, 0.5179]], "relaxed_in": "r²SCAN+rVV10", "starting_structure": "a measured one from the Crystallography Open Database"}, "ground_state": {"method": "r²SCAN+rVV10", "program": "dft", "energy_above_hull_meV_per_atom": 15, "magnetic_order": "antiferromagnetic"}, "notes_on_the_results": {"notes": ["Light that passes straight through the layers has indices of 1.966 and 2.009, which differ by 0.043.", "Where the gap without exact exchange is narrow or closed, as it is here, HSE06's electronic permittivity can be far off."]}, "run_times": {"this_property": ["HSE06 single point (88 atoms, 12 k-points, spin-polarised): 7.2 min on 16 vCPUs (AMD EPYC).", "HSE06 DFPT permittivity and Born charges with their ground state (88 atoms, 12 k-points, further k-points of its own for the field's response, spin-polarised): 89 min on 32 vCPUs (Intel Xeon).", "Together these used 50 vCPU-hours."]}}